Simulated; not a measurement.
{"formula": "Zr2Pt9Ag", "space_group": "P4/mmm", "property": "electric field gradients and quadrupole couplings", "method": {"name": "r²SCAN", "program": "dft", "known_error": "In our tests on 74 crystals, 83 quadrupole couplings of various elements lay typically 10% from the measured ones, and within 25% four times in five, though small ones can be far off."}, "notes": ["Spin–orbit coupling is left out, which can move the gradients at and beside Pt. In our tests it moved some heavy elements' by next to nothing, and Bi's in Bi₂Se₃ by over half."], "caution": "Some of these results are doubtful; see the notes after them.", "values": {"sites": null}, "structure": {"cell": {"a": 4.009, "c": 11.996}, "sites": [["Zr", "2g", 0, 0, 0.3275], ["Pt", "1c", 0.5, 0.5, 0], ["Pt", "2e", 0, 0.5, 0.5], ["Pt", "2h", 0.5, 0.5, 0.3343], ["Pt", "4i", 0, 0.5, 0.1681], ["Ag", "1a", 0, 0, 0]], "relaxed_in": "r²SCAN", "starting_structure": "a calculated one from the Alexandria database"}, "ground_state": {"method": "r²SCAN", "program": "dft", "energy_above_hull_meV_per_atom": 8, "magnetic_order": "none"}, "notes_on_the_results": {"notes": ["The gradients are for atoms at rest. Vzz is the tensor's principal value of largest size, in 10²¹ V/m², and η its asymmetry. A site's number counts its element's sites in the structure's order. None is given as a value, since a gradient at Pt didn't settle.", "The gradient at Pt1 didn't settle, since its Vzz of about −0.83 changes by 0.33 on a coarser mesh of k-points.", "At Pt2, Vzz = −8.98 at right angles to c and η = 0.14.", "At Pt3, Vzz = −11.3 along c and η = 0.", "At Pt4, Vzz = −7.09 at right angles to c and η = 0.71.", "By Löwdin's projections, Pt2's d orbitals hold 8.98 electrons, and dxy + dx²−y² − (dxz + dyz)/2 − dz² is +0.03, with z along the axis of Vzz; Pt3's d orbitals hold 8.97 electrons, and dxy + dx²−y² − (dxz + dyz)/2 − dz² is +0.01, with z along the axis of Vzz; Pt4's d orbitals hold 8.99 electrons, and dxy + dx²−y² − (dxz + dyz)/2 − dz² is +0.05, with z along the axis of Vzz. These counts move charge from anions to cations, so they compare only between sites with like neighbours, and to about 0.03 electron. A positive imbalance makes Vzz more positive, but uneven p orbitals, which aren't counted, often outweigh it.", "Vzz at other sites: Zr −0.52, Ag +2.18.", "At another element's site that isn't called unsure, a coarser mesh of k-points may change the gradient by up to a quarter, or by 0.04 × 10²¹ V/m² where it is small."]}, "run_times": {"this_property": ["r²SCAN single point with electric field gradients (12 atoms, 968 k-points, 800 eV cutoff): 58 s on 16 vCPUs (Intel Xeon).", "r²SCAN single point with electric field gradients (12 atoms, 432 k-points, 800 eV cutoff): 80 s on 4 vCPUs (Intel Xeon).", "r²SCAN single point (12 atoms, 432 k-points): 42 s on 4 vCPUs (Intel Xeon).", "Together these used 24 vCPU-minutes."]}}